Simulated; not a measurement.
{"formula": "CsMnPuS3", "space_group": "Cmcm", "property": "relaxed structure and formation energy", "method": {"name": "r²SCAN+rVV10", "program": "dft", "known_error": "On compounds of Pa to Cm in our tests, with or without rVV10, it missed over 50 measured formation enthalpies by 0.07 to 0.08 eV per atom and 147 volumes by 2.2% on average."}, "notes": ["A learned potential took the relaxation's first steps, and DFT finished it. No distortion of lower symmetry was looked for, except any that an order of spins or orbitals brings, so the crystal may be unstable against one.", "The values with spin–orbit coupling rest on a further run, with no atom moved and the spins started along c. All the others leave it out. With Pa to Cm we haven't tested the coupling's effect on the formation energy against measurement, and it can differ much between functionals and between programs.", "The hull is built from a list of measured and predicted phases of these elements, in the same method. Most of those were relaxed by a learned potential and then loosely by DFT, which in a few left the potential's cell as it was.", "In our tests the cohesive energies of 22 transition metals missed by 0.4 eV per atom on average, and a compound carries its elements' errors in proportion.", "In our tests the cohesive energies of Th to Cm missed by up to 1 eV per atom.", "The density takes Pu's mass number as 244.", "A label such as S1 counts that element's sites, in the structure's order.", "Our list of phases has no other structure of this formula, so none was compared.", "A partly filled 5f shell has several states in r²SCAN, and a calculation can end in one that is up to 0.1 eV per atom above the lowest, with another gap and another ranking of the magnetic orders.", "The moments on plutonium are the spins alone, without the orbital moment, which opposes the spin and is usually as large or larger. The real moments on plutonium, and their order, may be quite different, or they may vanish. With five 5f electrons plutonium's real moment is about 1 μB at most, and with six it is zero, so a larger spin here doesn't mean a larger real moment.", "Plutonium has no stable isotope, so this crystal is radioactive.", "Its two gaps alone don't show whether spin–orbit coupling has inverted the bands.", "With spin–orbit coupling a gap in r²SCAN+rVV10 is usually too narrow, unless the bands are inverted, so it needn't be nearer the real one than the gap without.", "r²SCAN+rVV10 can choose the wrong magnetic order, or give one to a crystal that really has none."], "structure": {"cell": {"a": 4.14, "b": 15.112, "c": 10.758}, "sites": [["Cs", "4c", 0, 0.2619, 0.25], ["Mn", "4c", 0, 0.5388, 0.25], ["Pu", "4a", 0, 0, 0], ["S", "4c", 0, 0.9508, 0.25], ["S", "8f", 0, 0.3834, 0.5595]], "relaxed_in": "r²SCAN+rVV10", "before_relaxation": {"source": "a calculated one from the Alexandria database", "space_group": "Cmcm", "cell": {"a": 4.093, "b": 15.518, "c": 10.679}, "sites": [["Cs", "4c", 0, 0.261, 0.25], ["Mn", "4c", 0, 0.5357, 0.25], ["Pu", "4a", 0, 0, 0], ["S", "4c", 0, 0.9508, 0.25], ["S", "8f", 0, 0.3878, 0.5593]]}}, "values": {"formation_energy_eV_per_atom": -1.693, "energy_above_hull_meV_per_atom": 11, "cohesive_energy_eV_per_atom": 4.56, "band_gap_eV": 0.57, "gap_is_direct": false, "least_direct_gap_eV": 0.72, "density_g_per_cm3": 5.21, "volume_Å3_per_atom": 28.05, "magnetic_order": "ferrimagnetic", "kind_of_order_is_decided_in_this_method": null, "net_moment_μB_per_formula_unit": 0.0, "formation_energy_with_spin_orbit_eV_per_atom": -1.682, "band_gap_with_spin_orbit_eV": 0.32, "dimensions_of_bonding": 3, "is_polar": false, "nearest_neighbours_Å": {"Mn–S": 2.36, "Pu–S": 2.79, "Cs–S": 3.53}, "neighbours": {"Cs": "8 S (2 at 3.53, 4 at 3.65 and 2 at 3.80 Å)", "Mn": "4 S (2 at 2.36 and 2 at 2.46 Å) [MnS₄ tetrahedron, angles 106 to 120°]", "Pu": "6 S at 2.79 Å [PuS₆ octahedron, angles 84 to 96°]", "S1": "2 Mn at 2.46 Å (115° apart), 2 Pu at 2.79 Å and 2 Cs at 3.53 Å", "S2": "1 Mn at 2.36 Å, 2 Pu at 2.79 Å and 3 Cs (2 at 3.65 and 1 at 3.80 Å)"}, "shortest_distances_of_other_pairs_Å": {"Mn–Pu": 3.44, "Cs–Mn": 3.96}, "lowest_mixture_of_other_formulas": [{"formula": "Cs2Mn3S4", "space_group": "Ibam", "share_of_atoms": 0.5, "formation_energy_eV_per_atom": -1.342, "structure_is_from": "the Materials Project"}, {"formula": "Pu2S3", "space_group": "Pnma", "share_of_atoms": 0.278, "formation_energy_eV_per_atom": -2.157, "structure_is_by_analogy": true}, {"formula": "CsPuS2", "space_group": "R-3m", "share_of_atoms": 0.222, "formation_energy_eV_per_atom": -1.953, "structure_is_by_analogy": true}], "energy_above_that_mixture_meV_per_atom": 11}, "notes_on_the_results": {"notes": ["Through its 4 S, Mn shares edges with 4 Pu, and corners with 2 Mn (Mn–S–Mn 115°). Through its 6 S, Pu shares edges with 4 Mn and 2 Pu, and corners with 2 Pu (Pu–S–Pu 149°). That count leaves out Cs.", "The formation energy is relative to bcc Cs, antiferromagnetic δ-Mn (lower in r²SCAN+rVV10 than its usual form), distorted δ-Pu (not its usual form, antiferromagnetic in r²SCAN+rVV10, unlike the real metal) and orthorhombic S₈.", "The band gap is indirect, from Γ to a point near k = (0.54, 0, 0). Both edges of the gap belong to the spin of the negative moments. The least direct gap within one spin lies at a point near k = (0.52, 0, 0). r²SCAN puts the filled 5f levels of plutonium too high and the empty ones too low, so the real gap may be much wider than r²SCAN's. Here k is in the reciprocal axes of the conventional cell.", "A run with spin–orbit coupling can settle in several states, so it was started both afresh and from the saved density of a run without the coupling. The start from the density gives the values with the coupling, since it ended 17 meV per Pu atom below the fresh start, which had a gap of 0.28 eV. These starts can't rule out a still lower state. Each run that read the density was on the DFT code, and its time includes a repeat of the run that saved it."]}, "run_times": {"relaxation_and_ground_state": ["The learned potential PET-OMat, first guess at the structure, which DFT may not use (12 atoms): 10 s on 4 vCPUs (AMD EPYC).", "r²SCAN+rVV10 single point (12 atoms, 48 k-points, spin-polarised): 2.5 min on 4 vCPUs (Intel Xeon).", "r²SCAN+rVV10 single point, 17 runs (spin-polarised): from 20 s (12 atoms, 81 k-points, light settings) to 2.2 min (24 atoms, 72 k-points) on 16 vCPUs (Intel Xeon), summing to 17 min.", "r²SCAN+rVV10 relaxation, 5 runs (spin-polarised): from 2.5 min (12 atoms, 81 k-points, 6 steps) to 11 min (24 atoms, 36 k-points, 6 steps) on 16 vCPUs (Intel Xeon), summing to 29 min.", "r²SCAN+rVV10 single point with band energies, 3 runs (12 atoms, spin-polarised): from 30 s (48 k-points, bands at 16 k-points) to 66 s (144 k-points, bands at 99 k-points) on 16 vCPUs (Intel Xeon), summing to 2.4 min.", "r²SCAN+rVV10+SOC single point with band energies, 2 runs (12 atoms, 48 k-points): 3.7 min (bands at 16 k-points) and 8.0 min (with a search for the band edges over many further k-points) on 16 vCPUs (Intel Xeon).", "r²SCAN+rVV10+SOC single point with band energies, 2 runs (12 atoms, 48 k-points): 9.3 min (bands at 16 k-points) and 19 min (with a search for the band edges over many further k-points) on 4 vCPUs (Intel Xeon).", "Together these used 18 vCPU-hours."]}}